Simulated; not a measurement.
{"property": "core-level binding energies and their shifts (XPS)", "surface": "AlN(0001), with three F for every four top Al atoms", "species": "CO (carbon monoxide), adsorbed whole. Its C is bonded to 1 Al of the surface. Within the slab 3 Al–F bonds opened.", "structure_from": "r²SCAN+rVV10 in our DFT code relaxed it, after a search with a learned potential. It's the lowest structure found in which the adsorbate stays whole, and its reactions, which may lead lower, weren't searched for. In that functional it lies at -1.16 eV from the clean slab and the free adsorbate.", "series": ["Core levels after adsorption of CO on F-ended (0001) faces of semiconductors, changing the compound", "Core levels after adsorption of CO on AlN(0001), changing how the surface is ended"], "slab": "The slab was cut from the bulk crystal, with 4 bilayers, and H on three in four of the back's N atoms, which fills its bands. The lowest 2 bilayers and those H are held. The top's arrangement is the lowest in DFT of several that annealing with the learned potential PET-MAD-S proposed. Here its cell has 48 N, 48 Al, 9 H, 9 F, C and O in all, on 1.00 nm², which makes 1.00 of the added species per nm². The slab is undoped, so the field of the crystal's spontaneous polarisation isn't screened by carriers. Its lowest empty level lies at its back, which narrows its gap and can take an adsorbate's electron. In the pattern that was calculated for this cell, two F in three lean into uneven bridges.", "definition": "A binding energy is the energy that takes one electron out of that atom's core shell, with the other electrons relaxed and the nuclei held, as in the main line of an X-ray photoelectron spectrum (XPS). It counts from the clean face's vacuum level, with the substrate's own lines held where they are on the clean face, as spectra are aligned in practice. A measured spectrum counts from the sample's Fermi level, and so lies several eV lower, so it's the distances between the lines here, the substrate's included, that compare with one. A shift is this line less the other, so that a positive one is a higher binding energy. Its initial-state part is the change in the depth of the shell's Kohn–Sham level without a hole, and its final-state part is the rest, which is negative where the hole is better screened. Satellites, multiplets and vibrations are left out.", "method": "Plane-wave PAW DFT in VASP 6.6.1, in r²SCAN, HSE06 and PBEsol, all on that one structure, with a cutoff of 450 eV, real-space projectors, Gaussian smearing of 0.05 eV, the Γ point, and the Coulomb kernel cut off across the vacuum. The PAW files are N_GW, Al_GW, H, F, C and O. Each energy is the difference of two self-consistent total energies, with and without the hole (ΔSCF). The hole is spherical and has no spin, and the rest of the core is frozen. The runs have no spin. The electron leaves the slab. Our own classical correction turns the thin slab, with a hole in every cell, into a thick solid with one hole. It treats the hole as a charge in a layered dielectric (after Komsa and Pasquarello, Phys. Rev. Lett. 110, 095505, 2013), whose permittivity is the slab's own answer to a field in r²SCAN. With a hole the bands' fillings are held, with few or no empty bands, so VASP's warnings of too few bands and of their order are expected. The energy is minimised until a step gains under 3 meV, or for at most 16 steps (twice, if those still gain over 30), in PBEsol from the ground state's orbitals, and then in each other functional from the last one's. That aims at the state which grows out of the ground state, though where the hole pulls an empty level down, electrons can drift into it. Charges are Bader's, from critic2, and count the hole's own. They're only a rough guide to a shift, since a hole makes its atom's basin swell, and the border between two atoms of one element moves easily. So a species' gain of Bader electrons overstates what the hole draws from the slab, most of all where its atom is bonded to the surface. A bond here is a distance within about 0.4 Å of the sum of two covalent radii.", "scale": "The calculation gives only differences, so each functional is made to match one measured line of each element, which no shift depends on: C 1s at 290.84 eV in CH4 gas (as given by Wang and Chong, 2025); O 1s at 539.9 eV in H2O gas (as given by Ozaki et al., 2016); Al 2p3/2 at 72.7 eV from the Fermi level in aluminium (as given by Preobrajenski et al., 2021), with HSE06 made to match r²SCAN on AlCl3 gas instead; F 1s at 694.31 eV in HF gas (as given by Beach, 1985); N 1s at 405.52 eV in NH3 gas (as given by Jana and Herbert, 2023). ", "known_errors": "Our lab check was on OH, water and small molecules on oxides, half of them on TiO₂. r²SCAN missed 14 measured shifts between two lines of one element in one sample by 0.30 eV on average, or 11% of their mean size (HSE06 by 0.31 eV and PBEsol by 0.29 eV), and by 1.1 at most, and had the right sign in 14 of the 14 of 0.2 eV or more. It missed 4 distances between lines of unlike elements by 0.34 eV on average, or 0.16% (HSE06 by 0.26 eV and PBEsol by 0.53 eV), and by 0.5 at most. That met our own marks. It had no case like this one, with such a species on this sort of substrate, so these values' errors may be larger. The scale of Al is set in a metallic crystal, and carries over to other materials less well. On such scales r²SCAN's binding energies of gases were off from measurements by -0.1 to +0.1 eV for Sn, -1.2 to -0.3 eV for Ti, -1.1 to -0.3 eV for Cr, +0.3 to +0.4 eV for Fe and +0.2 to +0.9 eV for Co (at most 0.3%), and no other element was tested. A distance between such a line and another element's has that error too, and shifts between like compounds should be surer. On the molecules by which we chose the PAW files, r²SCAN's shifts differed on average from those of all-electron PySCF, whose whole core relaxes, by 0.05 eV for C (1%; 10 molecules; 0.03 eV in the final-state part alone), 0.03 eV for O (2%; 8 molecules; 0.05 eV in the final-state part alone), 0.15 eV for Al (6%; 6 molecules; 0.09 eV in the final-state part alone), 0.03 eV for F (3%; 8 molecules; 0.01 eV in the final-state part alone) and 0.04 eV for N (1%; 8 molecules; 0.02 eV in the final-state part alone). In tests on a few insulators and semiconductors, a line moved by 0.03 eV on average and 0.16 at most with the holes twice as far apart, at the same coverage (21 holes, in PBEsol); by 0.03 eV on average and 0.10 at most with a thicker slab (9 holes, in PBEsol); by 0.01 eV on average and 0.08 at most with a finer k-mesh (15 holes, in PBEsol); by 0.03 eV on average and 0.13 at most with a cutoff of 600 eV and exact projectors (9 holes, in r²SCAN). Between our thin slabs of one compound, the distance of the substrate's own lines from each other varies by up to about 0.4 eV (0.7 in SrTiO₃). No shift of a surface species from a free molecule was checked against measurements, and such a one also has the error of the face's vacuum level. The lines are for this coverage, and include the field of the species in the other cells. In three PBEsol tests outside metals, a quarter of the coverage moved a line by 0.14 to 0.37 eV, or 14 to 27% of the species' change to the vacuum level. A line also depends on its structure: bonds 0.02 Å shorter moved one molecule's Hf 4f by 0.22 eV.", "substrate": {"about": "Its own lines are of a hole on one atom near the clean slab's middle, which is only 5 Å under its outermost atoms, moved by their initial-state shifts to the mean of that element's atoms there.", "doubt": "This polar slab has a field of its own, which tilted the inner levels by about 0.38 eV a bilayer in a PBEsol test of one ending. That lowers the top's lines against the substrate's own by roughly 0.55 eV, which isn't taken out, and can be most of a shift.", "binding_energy_eV": {"Al 2p3/2": {"r²SCAN": 80.04, "HSE06": 80.06, "PBEsol": 79.88}, "N 1s": {"r²SCAN": 403.33, "HSE06": 403.48, "PBEsol": 403.47}}, "standard_deviation_of_those_atoms'_levels_in_r²SCAN_eV": {"Al": 0.25, "N": 0.09}, "electronic_permittivity_in_the_slab's_middle_in_r²SCAN": 4.3, "change_of_the_vacuum_level_from_the_clean_face's_in_r²SCAN_eV": 0.31}, "lines": [{"line": "C 1s", "atom": "C1", "which_is": "C in CO, bonded to O, and to Al of the surface", "atoms_like_it_with_itself": 1, "bond_lengths_ang": {"O": [1.12], "surface Al": [2.12]}, "height_over_the_clean_face's_outermost_heavy_atom_ang": 0.3, "rerun": "So r²SCAN and HSE06 were run again from r²SCAN's own ground state, which stops sooner, with less of that transfer, and those are the values here. Where a transfer is real, the first value may be the better one. PBEsol's correction for the images takes the new dipole too. At first r²SCAN gave 295.06 eV.", "doubt": "Its energy was slow to settle, probably as electrons drifted into a level that the hole pulls down. So every functional's value may include some or all of that transfer, and a measured line may be split, or lie higher. ", "binding_energy_eV": {"r²SCAN": 295.35, "HSE06": 295.88, "PBEsol": 295.14}, "shifts": [{"from": "free CO's C bonded to O", "eV": {"r²SCAN": -0.99, "HSE06": -0.63, "PBEsol": -1.25}, "initial-state_part_in_r²SCAN_eV": 2.02, "final-state_part_in_r²SCAN_eV": -3.01}], "in_r²SCAN": {"bader_charge_without_and_with_the_hole_e": [1.03, 0.74], "species'_gain_of_bader_electrons_with_the_hole": 0.55, "correction_for_the_hole's_images_already_included_eV": 3.24}}, {"line": "O 1s", "atom": "O2", "which_is": "O in CO, bonded to C", "atoms_like_it_with_itself": 1, "bond_lengths_ang": {"C": [1.12]}, "height_over_the_clean_face's_outermost_heavy_atom_ang": 1.4, "doubt": "Its energy was slow to settle, probably as electrons drifted into a level that the hole pulls down. So every functional's value may include some or all of that transfer, and a measured line may be split, or lie higher. ", "binding_energy_eV": {"r²SCAN": 541.62, "HSE06": 541.91, "PBEsol": 541.49}, "shifts": [{"from": "free CO's O bonded to C", "eV": {"r²SCAN": -1.03, "HSE06": -0.7, "PBEsol": -1.25}, "initial-state_part_in_r²SCAN_eV": 1.5, "final-state_part_in_r²SCAN_eV": -2.53}], "in_r²SCAN": {"bader_charge_without_and_with_the_hole_e": [-1.02, -0.58], "species'_gain_of_bader_electrons_with_the_hole": 0.43, "correction_for_the_hole's_images_already_included_eV": 3.33}}, {"line": "Al 2p3/2", "atom": "Al3", "which_is": "surface Al bonded to 3 N, and to C of the species", "atoms_like_it_with_itself": 1, "bond_lengths_ang": {"N": [1.87, 1.88, 1.88], "species C": [2.12]}, "height_over_the_clean_face's_outermost_heavy_atom_ang": -1.8, "binding_energy_eV": {"r²SCAN": 80.51, "HSE06": 80.55, "PBEsol": 80.3}, "shifts": [{"from": "the substrate's own line", "eV": {"r²SCAN": 0.47, "HSE06": 0.49, "PBEsol": 0.42}, "initial-state_part_in_r²SCAN_eV": 0.25, "final-state_part_in_r²SCAN_eV": 0.22}], "in_r²SCAN": {"bader_charge_without_and_with_the_hole_e": [2.4, 2.66], "correction_for_the_hole's_images_already_included_eV": 2.98}}, {"line": "F 1s", "atom": "F4", "which_is": "surface F bonded to Al", "atoms_like_it_with_itself": 2, "bond_lengths_ang": {"Al": [1.67]}, "height_over_the_clean_face's_outermost_heavy_atom_ang": -0.1, "binding_energy_eV": {"r²SCAN": 690.53, "HSE06": 690.47, "PBEsol": 690.5}, "in_r²SCAN": {"bader_charge_without_and_with_the_hole_e": [-0.85, -0.01], "range_of_the_like_atoms'_initial-state_shifts_from_this_one_eV": [0.0, 0.18], "correction_for_the_hole's_images_already_included_eV": 3.22}}, {"line": "F 1s", "atom": "F5", "which_is": "surface F bonded to Al", "atoms_like_it_with_itself": 1, "bond_lengths_ang": {"Al": [1.73]}, "height_over_the_clean_face's_outermost_heavy_atom_ang": -0.3, "binding_energy_eV": {"r²SCAN": 691.11, "HSE06": 691.05, "PBEsol": 691.07}, "in_r²SCAN": {"bader_charge_without_and_with_the_hole_e": [-0.86, -0.04], "correction_for_the_hole's_images_already_included_eV": 3.16}}, {"line": "Al 2p3/2", "atom": "Al6", "which_is": "surface Al bonded to 3 N and F", "atoms_like_it_with_itself": 1, "bond_lengths_ang": {"N": [1.86, 1.88, 1.94], "F": [1.93]}, "height_over_the_clean_face's_outermost_heavy_atom_ang": -1.8, "binding_energy_eV": {"r²SCAN": 81.08, "HSE06": 81.13, "PBEsol": 80.87}, "shifts": [{"from": "the substrate's own line", "eV": {"r²SCAN": 1.04, "HSE06": 1.08, "PBEsol": 0.99}, "initial-state_part_in_r²SCAN_eV": 0.77, "final-state_part_in_r²SCAN_eV": 0.27}], "in_r²SCAN": {"bader_charge_without_and_with_the_hole_e": [2.42, 2.66], "correction_for_the_hole's_images_already_included_eV": 2.94}}], "agreement_of_the_functionals": {"shifts_whose_sign_they_agree_on": 4, "shifts_whose_sign_they_disagree_on": 0, "their_mean_span": "0.33 eV, or 38% of the shifts' mean size"}, "clean_face's_top_atoms'_binding_energies_in_r²SCAN_eV": ["F bonded to Al, 0.0 Å deep: 690.78", "Al bonded to 3 N and 2 F, 1.7 Å deep: 81.33", "F bonded to 2 Al, 0.5 Å deep: 692.13", "Al bonded to F and 3 N, 1.7 Å deep: 80.08", "Al bonded to F and 3 N, 1.8 Å deep: 80.69"], "structure": {"about": "In Å, with z along the outward normal. The atoms with lines are numbered, and the rest of the species and the slab's nearest atoms follow.", "cell_ang": [[10.752, 0.0, 0.0], [-5.376, 9.311, 0.0], [0.0, 0.0, 23.0]], "atoms": ["C1 0.00 0.00 0.00", "O2 0.09 0.01 1.11", "Al3 -0.23 0.02 -2.11", "F4 -10.99 -2.63 -0.41", "F5 -2.47 -0.56 -0.62", "Al6 -5.54 -2.85 -2.10", "Al -10.95 -3.05 -2.02", "Al -2.85 -1.42 -2.07", "N -6.55 -1.46 -2.81", "N -1.09 -1.52 -2.73", "N -1.16 1.59 -2.59", "N 1.56 0.07 -2.66", "N -3.75 -3.02 -2.63", "F -5.11 -1.44 -0.85", "N -6.49 -4.50 -2.50", "N -3.81 0.02 -2.80", "Al -3.01 1.55 -2.13", "F -9.59 -4.94 -0.80", "Al -5.53 -0.05 -2.11", "F 2.44 1.51 -0.36", "N -9.19 -3.03 -2.72", "F -4.30 1.76 -0.83", "Al -1.12 1.61 -4.52", "Al -3.77 -3.04 -4.53", "Al -1.10 -1.51 -4.58", "Al 1.58 0.07 -4.55", "Al -6.50 -1.48 -4.63", "N -0.21 0.07 -5.17", "Al -8.29 -1.50 -2.12", "N -5.57 -3.05 -5.16"]}, "run_times": ["the ground state of a slab in VASP, in PBEsol and then r²SCAN and then HSE06, with its answer to a field (116 atoms): 863 s on 16 vCPUs (Intel Xeon).", "a core hole of a slab in VASP, in PBEsol and then r²SCAN and then HSE06, 6 runs (116 atoms): 362 to 721 s each on 16 vCPUs (AMD EPYC, Intel Xeon).", "a core hole of a slab in VASP, in r²SCAN and then HSE06 (116 atoms): 757 s on 16 vCPUs (AMD EPYC)."]}